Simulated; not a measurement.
{"formula": "BaAgAuF6", "space_group": "C2", "property": "spin–orbit splittings at the band edges", "method": {"name": "r²SCAN with spin–orbit coupling", "program": "dft", "known_error": "In our tests on 11 semiconductors with no atom heavier than tellurium, r²SCAN's split-off energies were typically 5% under the measured ones (in Carrier and Wei, arXiv:cond-mat/0403409), while its gaps are usually too narrow, and its spin splittings have had only one test against measurement (Sakano et al., arXiv:1205.3005)."}, "notes": ["The bands, and so the gap, were made self-consistent with spin–orbit coupling, with no atom moved.", "Coordinates of k are in the reciprocal axes of the conventional cell.", "The remaining notes are on the crystal's structure and ground state.", "r²SCAN puts Cu's and Ag's filled d levels too high, so such a compound's gap is typically 1 to 2 eV too narrow, and can close."], "values": {"r²SCAN_gap_without_the_coupling_eV": 0.7, "r²SCAN_gap_with_the_coupling_eV": 0.74, "valence_top_at": "zone-boundary point k = (1, 0, −0.5)", "conduction_bottom_at": "near k = (0.43, 0.03, −0.67)", "valence_spin_splitting_meV": 0, "valence_spin_splitting_coefficient_α_eV_Å": "under 0.05", "conduction_spin_splitting_meV": 6}, "structure": {"cell": {"a": 8.049, "b": 5.783, "c": 7.74, "beta": 120.33}, "sites": [["Ag", "2a", 0, 0, 0], ["Ba", "2b", 0, 0.7014, 0.5], ["Au", "2a", 0, 0.5026, 0], ["F", "4c", 0.134, 0.9891, 0.3207], ["F", "4c", 0.1599, 0.5063, 0.8777], ["F", "4c", 0.2217, 0.5043, 0.2668]], "relaxed_in": "r²SCAN", "starting_structure": "a calculated one from the Alexandria database"}, "ground_state": {"method": "r²SCAN", "program": "dft", "energy_above_hull_meV_per_atom": 73, "magnetic_order": "none"}, "notes_on_the_results": {"notes": ["Without the coupling, neither edge is a threefold level that lies clear of the other bands, so no split-off energy is given.", "Spins at the valence edge: the band's two branches lie within 1 meV of each other. Near the zone-boundary point k = (1, 0, −0.5) they have no splitting that is linear in k, or one with a coefficient under 0.05 eV Å. The fit gives about 0.019, which is too small to be resolved here.", "Spins at the conduction edge: the band's two branches lie 6.2 meV apart. The edge is a valley away from the k-points at which time reversal makes them meet, so it has no linear coefficient.", "The remaining notes are on the crystal's structure and ground state.", "The crystal's relaxation began in space group P1 with 9 atoms in the primitive cell, and ended within 0.03 Å of the higher symmetry of space group C2."]}, "run_times": {"this_property": ["r²SCAN+SOC single point with band energies (9 atoms, 120 k-points, with a search for the band edges over many further k-points): 52 s on 16 vCPUs (AMD EPYC)."]}}